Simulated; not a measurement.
{"material": "amorphous SiO₂/largely crystalline HfO₂ with an oxide layer of 75% Nd and 25% In", "family": "dipole layers between amorphous silica and largely crystalline hafnia", "design": {"dopant": "In", "codopant": "Nd", "share": 75}, "added_cations_1e14_per_cm2": {"In": 1.81, "Nd": 5.44}, "method": "Learned potentials made this structure. NEP89 quenched the two films, and PET-MAD relaxed them, and then, with every mass set to 25 u, melted the middle of the stack at 5000 K, held it at 3200 K for 4.5 ps, cooled it to 1400 K in 9 ps and then to 100 K, and relaxed it. r²SCAN in our DFT code at 500 eV (PAW, Γ point, dipole correction) then relaxed it for up to 12 steps, towards 0.12 eV/Å. Atoms tagged 0 stayed where the potentials put them, and those tagged 2 moved as one body. The undoped stacks' and crystalline oxides' values were calculated beforehand in our DFT code, with the same PAW files. A threshold shift is the vacuum step of a blank, which is the same stack with a layer of HfO₂, less this stack's. The learned potential is poor for open 4f shells, so it melted La in place of Nd, and only the DFT relaxation tells the two apart. There Nd is trivalent, with its 4f electrons held in the core, so their levels are left out of the gap.", "check_against_measurements": "This method missed its check: for six elements, differences between mean shifts were 0.32 V off, where 0.25 was allowed and predicting no change gives 0.44. That supports a large change's direction, and not its size. The other quantities are unchecked. No measured shift was compared for In. No measured shift was compared for Nd.", "limits": "There is no silicon channel, gate metal or fixed charge, and the layer was put at the interface by hand. The potentials have no explicit long-range electrostatics. PET-MAD's energies favour large dipoles more than r²SCAN's do, so it probably exaggerates differences between layers. The slab's free faces can set its gap. The melt's height is fixed by an assumed volume for each oxide, which the added thickness mostly repeats.", "note": "This is one small glass. Its step scatters from glass to glass by 0.6 to 1.2 V, depending on the layer, so only the mean of many is a prediction. A state's shares are as our DFT code divides it among the atoms, and another division would give other shares.", "caution": "Some of these results are doubtful; see the notes after them.", "zero_of_the_shifts": "The blank only adds HfO₂ to HfO₂, which should shift nothing, yet its vacuum step lies 0.26 ± 0.05 V from that of the stack with no layer, for an unknown cause. So the zero of these shifts is unsure by about that much, and those from the blank were mostly more negative than the measured ones.", "threshold_shift_of_all_cells_V": {"mean": -0.506, "standard_error": 0.07, "cells": 128, "mean_from_the_stack_with_no_layer": -0.242}, "r2SCAN": {"vacuum_step_hafnia_less_silica_eV": -1.467, "slab_gap_eV": 3.829, "highest_filled_state_shares": {"O": 0.95, "Si": 0.0, "Hf": 0.02, "Nd": 0.02, "In": 0.01}, "lowest_empty_state_shares": {"O": 0.51, "Si": 0.48, "Hf": 0.0, "Nd": 0.0, "In": 0.0}, "threshold_shift_V": 0.176, "largest_force_left_eV_per_angstrom": 0.22, "dopants": {"In": {"effective_coordination_number": 5.56, "oxygen_bond_angstrom": 2.163, "share_of_its_oxygens_on_Si": 0.0, "share_of_its_oxygens_on_Hf": 0.8}, "Nd": {"effective_coordination_number": 5.34, "oxygen_bond_angstrom": 2.379, "share_of_its_oxygens_on_Si": 0.42, "share_of_its_oxygens_on_Hf": 0.65}}, "Si_O_Si_bridges": 41, "oxygens_on_one_Si": 13, "O_O_bonds": 0}, "structure_from_the_learned_potentials": {"cell_angstrom": [10.5, 10.5, 30.0], "elements": "O Si O Si O O O Si Si Si Si O O O O O O O Si O O O O O O O O Si Si O O O Si Si Si Si O O O O O Si O Si Si O O Si O O O Si Si Si O O Si O O O O O O O O O O Si Si O O Si O O O Hf Hf O O O O Hf Hf O O Hf O O O Hf Hf O Hf O O O O O O Hf Hf Hf O Hf Hf O O O O O O O O O Hf Hf Hf O O O O Hf Hf O O O Hf O O Hf O Hf Hf O Hf O O O O Hf O O O O O O Nd O O O O Nd O In Nd O O Nd O In O Nd O Nd", "tags": "00011100100010000111001100100010110000110000111000011111110011111011111012211122112222122111112111222211121111111112222122222211112121212212222211111111111111111111", "positions_angstrom": [[5.39, 8.342, 6.097], [2.246, 3.444, 6.181], [2.34, 6.485, 8.165], [3.52, 8.737, 11.265], [8.679, 5.613, 10.829], [6.716, 9.672, 13.405], [1.194, 2.421, 5.464], [0.856, 8.887, 6.68], [7.64, 6.866, 11.099], [4.861, 2.137, 6.796], [2.404, 6.354, 6.536], [0.125, 1.775, 7.789], [6.812, 1.818, 9.248], [1.341, 10.381, 6.242], [5.27, 7.155, 8.413], [6.27, 3.005, 6.808], [5.158, 4.375, 8.656], [3.981, 5.002, 12.187], [9.588, 1.45, 11.969], [1.915, 7.33, 16.058], [3.773, 2.955, 5.889], [7.704, 4.504, 8.691], [8.263, 8.011, 12.053], [9.947, 3.024, 16.426], [3.962, 6.274, 6.167], [1.108, 8.76, 8.277], [2.309, 7.93, 10.496], [6.443, 4.4, 7.66], [5.823, 9.786, 6.711], [7.312, 9.922, 6.122], [7.389, 10.161, 10.705], [1.628, 7.661, 5.941], [4.849, 6.335, 12.662], [4.373, 3.382, 12.256], [0.986, 2.712, 8.769], [5.941, 8.342, 9.268], [6.418, 5.698, 6.668], [5.719, 9.681, 8.34], [7.12, 7.501, 17.259], [0.511, 4.936, 14.656], [4.353, 1.982, 8.347], [0.433, 1.247, 6.285], [5.031, 0.62, 6.237], [8.786, 10.09, 6.675], [8.379, 6.517, 17.15], [4.923, 8.742, 10.475], [2.917, 10.274, 11.488], [1.553, 7.498, 9.179], [9.752, 8.802, 6.412], [9.444, 0.815, 5.823], [1.853, 4.984, 5.846], [0.75, 3.572, 15.54], [9.539, 5.188, 9.485], [2.166, 1.284, 11.423], [9.209, 1.457, 10.376], [9.007, 2.609, 12.892], [7.782, 9.581, 12.224], [5.13, 2.931, 10.884], [0.121, 3.906, 9.416], [8.699, 10.322, 8.29], [7.33, 7.657, 9.71], [6.268, 6.29, 11.782], [3.063, 2.381, 12.218], [0.073, 6.513, 9.35], [1.762, 1.845, 9.936], [2.088, 3.343, 7.78], [1.39, 0.118, 16.835], [7.985, 0.703, 9.566], [5.404, 2.772, 9.332], [5.343, 3.217, 13.518], [8.597, 0.312, 15.951], [5.295, 6.881, 6.811], [8.622, 5.988, 15.639], [7.799, 0.494, 24.532], [7.471, 9.244, 22.719], [5.428, 3.848, 18.832], [3.082, 9.288, 20.535], [6.777, 7.483, 20.915], [10.24, 0.499, 24.482], [4.942, 9.251, 22.523], [4.449, 7.492, 17.161], [8.11, 1.85, 17.085], [1.108, 3.994, 23.008], [2.548, 3.993, 24.534], [4.989, 7.499, 24.481], [8.945, 5.745, 24.108], [4.131, 0.519, 20.787], [7.799, 3.994, 24.536], [2.222, 2.244, 22.72], [5.741, 0.508, 19.244], [5.55, 7.688, 18.818], [9.413, 1.812, 18.975], [8.209, 2.458, 20.587], [1.472, 2.273, 14.898], [2.549, 0.494, 24.534], [4.635, 4.051, 17.078], [1.852, 9.018, 18.886], [7.196, 0.533, 20.87], [7.471, 2.246, 22.721], [3.693, 5.744, 24.109], [3.694, 9.243, 24.108], [6.358, 3.996, 23.009], [8.52, 5.404, 18.342], [7.806, 5.664, 20.328], [8.174, 9.042, 20.61], [2.221, 9.244, 22.72], [1.573, 3.949, 20.921], [3.968, 7.367, 20.21], [6.102, 5.742, 19.117], [9.197, 7.212, 20.333], [9.766, 9.485, 19.461], [4.388, 2.025, 18.857], [4.383, 9.513, 18.847], [5.25, 6.205, 14.211], [2.952, 2.219, 20.458], [1.108, 0.495, 23.008], [8.945, 2.245, 24.11], [10.24, 4.0, 24.478], [10.194, 2.252, 22.524], [6.992, 2.459, 18.931], [7.8, 7.494, 24.533], [1.109, 7.495, 23.006], [8.944, 9.244, 24.108], [2.549, 7.493, 24.532], [10.193, 9.254, 22.522], [10.192, 5.753, 22.523], [2.711, 5.762, 20.583], [1.52, 5.978, 18.99], [1.491, 7.573, 20.975], [0.102, 6.834, 15.382], [2.221, 5.743, 22.719], [0.328, 7.668, 19.222], [6.358, 7.495, 23.008], [1.848, 2.153, 18.787], [6.358, 0.494, 23.007], [4.118, 10.274, 15.873], [7.472, 5.744, 22.722], [10.24, 7.5, 24.479], [9.199, 4.155, 20.504], [3.694, 2.244, 24.11], [4.944, 2.25, 22.525], [4.989, 3.999, 24.481], [4.99, 0.496, 24.48], [4.942, 5.753, 22.524], [1.842, 4.08, 16.676], [6.701, 3.922, 20.908], [7.46, 4.043, 14.07], [7.189, 3.104, 15.97], [10.35, 8.431, 14.41], [9.888, 7.306, 17.347], [3.914, 4.178, 20.12], [3.261, 1.903, 16.568], [6.89, 9.24, 19.13], [0.603, 0.438, 18.81], [0.279, 3.959, 18.653], [0.719, 1.183, 12.195], [1.589, 0.466, 20.837], [3.641, 5.711, 15.865], [6.373, 0.658, 17.321], [2.889, 9.001, 16.951], [9.091, 10.498, 12.605], [6.344, 9.478, 15.66], [3.908, 7.704, 12.49], [0.056, 0.175, 14.79]]}, "structure_after_r2SCAN": {"cell_angstrom": [10.5, 10.5, 30.0], "elements": "O Si O Si O O O Si Si Si Si O O O O O O O Si O O O O O O O O Si Si O O O Si Si Si Si O O O O O Si O Si Si O O Si O O O Si Si Si O O Si O O O O O O O O O O Si Si O O Si O O O Hf Hf O O O O Hf Hf O O Hf O O O Hf Hf O Hf O O O O O O Hf Hf Hf O Hf Hf O O O O O O O O O Hf Hf Hf O O O O Hf Hf O O O Hf O O Hf O Hf Hf O Hf O O O O Hf O O O O O O Nd O O O O Nd O In Nd O O Nd O In O Nd O Nd", "tags": "00011100100010000111001100100010110000110000111000011111110011111011111012211122112222122111112111222211121111111112222122222211112121212212222211111111111111111111", "positions_angstrom": [[5.39, 8.342, 6.097], [2.246, 3.444, 6.181], [2.34, 6.485, 8.165], [3.536, 8.718, 11.249], [8.666, 5.588, 10.806], [6.646, 9.668, 13.252], [1.194, 2.421, 5.464], [0.856, 8.887, 6.68], [7.576, 6.791, 11.027], [4.861, 2.137, 6.796], [2.404, 6.354, 6.536], [0.125, 1.775, 7.789], [6.805, 1.818, 9.245], [1.341, 10.381, 6.242], [5.27, 7.155, 8.413], [6.27, 3.005, 6.808], [5.158, 4.375, 8.656], [3.926, 4.978, 12.267], [9.616, 1.244, 11.905], [2.256, 6.253, 15.518], [3.773, 2.955, 5.889], [7.704, 4.504, 8.691], [8.134, 7.901, 12.064], [10.273, 2.018, 15.994], [3.962, 6.274, 6.167], [1.108, 8.76, 8.277], [2.314, 7.931, 10.489], [6.443, 4.4, 7.66], [5.823, 9.786, 6.711], [7.312, 9.922, 6.122], [7.357, 10.122, 10.637], [1.628, 7.661, 5.941], [4.856, 6.324, 12.598], [4.329, 3.364, 12.219], [0.986, 2.712, 8.769], [5.941, 8.342, 9.268], [6.418, 5.698, 6.668], [5.719, 9.681, 8.34], [7.465, 6.362, 16.768], [0.931, 3.896, 14.202], [4.353, 1.982, 8.347], [0.433, 1.247, 6.285], [5.031, 0.62, 6.237], [8.786, 10.09, 6.675], [8.81, 5.494, 16.685], [4.933, 8.741, 10.469], [2.946, 10.253, 11.479], [1.553, 7.498, 9.179], [9.752, 8.802, 6.412], [9.444, 0.815, 5.823], [1.853, 4.984, 5.846], [1.082, 2.538, 15.112], [9.544, 5.182, 9.479], [2.17, 1.239, 11.37], [9.217, 1.382, 10.333], [8.95, 2.369, 12.798], [7.742, 9.503, 12.125], [5.179, 2.961, 10.9], [0.121, 3.906, 9.416], [8.699, 10.322, 8.29], [7.352, 7.657, 9.66], [6.135, 6.244, 11.556], [3.031, 2.384, 12.128], [0.071, 6.511, 9.346], [1.774, 1.821, 9.896], [2.088, 3.343, 7.78], [1.707, -1.031, 16.323], [7.968, 0.688, 9.533], [5.407, 2.774, 9.33], [5.164, 3.174, 13.585], [9.042, -0.704, 15.429], [5.295, 6.881, 6.811], [8.964, 4.981, 15.137], [8.262, -0.714, 24.031], [7.934, 8.036, 22.218], [5.854, 2.636, 18.141], [3.492, 8.092, 20.033], [7.186, 6.248, 20.414], [10.703, -0.709, 23.98], [5.405, 8.042, 22.021], [4.68, 6.194, 16.829], [8.521, 0.711, 16.687], [1.571, 2.786, 22.506], [3.011, 2.784, 24.033], [5.452, 6.29, 23.98], [9.408, 4.536, 23.606], [4.538, -0.657, 20.287], [8.262, 2.786, 24.035], [2.684, 1.036, 22.218], [6.158, -0.7, 18.754], [5.934, 6.455, 18.341], [9.809, 0.64, 18.461], [8.611, 1.27, 20.116], [1.797, 1.203, 14.512], [3.012, -0.715, 24.032], [4.837, 2.903, 16.528], [2.235, 7.83, 18.388], [7.613, -0.671, 20.394], [7.934, 1.037, 22.219], [4.156, 4.535, 23.607], [4.157, 8.034, 23.606], [6.821, 2.787, 22.508], [9.043, 4.362, 17.844], [8.225, 4.464, 19.818], [8.57, 7.842, 20.117], [2.684, 8.036, 22.218], [2.026, 2.732, 20.414], [4.382, 6.157, 19.769], [6.554, 4.496, 18.567], [9.616, 6.033, 19.887], [10.158, 8.304, 18.997], [4.794, 0.819, 18.3], [4.789, 8.298, 18.373], [5.406, 6.256, 14.101], [3.392, 1.049, 19.917], [1.57, -0.714, 22.507], [9.408, 1.036, 23.608], [10.703, 2.791, 23.977], [10.657, 1.043, 22.022], [7.37, 1.218, 18.514], [8.262, 6.286, 24.032], [1.572, 6.286, 22.504], [9.407, 8.036, 23.607], [3.012, 6.284, 24.03], [10.656, 8.045, 22.021], [10.655, 4.545, 22.021], [3.127, 4.551, 20.055], [1.866, 4.775, 18.512], [1.912, 6.384, 20.472], [0.472, 5.826, 14.814], [2.684, 4.534, 22.218], [0.716, 6.474, 18.749], [6.821, 6.286, 22.506], [2.231, 0.984, 18.265], [6.821, -0.715, 22.506], [4.448, 9.231, 15.543], [7.934, 4.535, 22.22], [10.703, 6.291, 23.977], [9.624, 2.954, 19.97], [4.157, 1.035, 23.608], [5.406, 1.042, 22.024], [5.452, 2.79, 23.979], [5.452, -0.713, 23.978], [5.405, 4.544, 22.023], [2.164, 3.032, 16.253], [7.153, 2.738, 20.437], [7.51, 3.361, 14.172], [7.445, 2.196, 15.99], [10.744, 7.412, 13.815], [10.28, 6.309, 16.798], [4.346, 3.008, 19.492], [3.493, 0.816, 16.175], [7.27, 8.025, 18.674], [0.98, -0.753, 18.314], [0.673, 2.778, 18.191], [0.726, 1.033, 12.086], [2.004, -0.721, 20.319], [3.898, 4.61, 15.357], [6.854, -0.563, 16.866], [3.249, 7.846, 16.48], [9.169, 10.254, 12.467], [6.536, 8.411, 15.149], [3.905, 7.68, 12.463], [0.435, -0.87, 14.328]]}, "notes_on_the_results": {"known_limit": "Where our DFT code holds a lanthanide's 4f shell in the core, it uses pslibrary's PAW files with an added f projector. That projector was set by agreement with VASP, so a repeat in VASP isn't wholly independent. "}, "run_times": ["melt and quench of 2 cells with the learned potential PET-MAD, 64 runs (164 atoms): 2,383 to 6,488 s each on 4 vCPUs (AMD EPYC, Intel Xeon).", "r²SCAN relaxation in our DFT code, 128 runs (164 atoms): 178 to 1,226 s each on 16 vCPUs (AMD EPYC, Intel Xeon).", "HSE06 single point in our DFT code, 4 runs (164 atoms): 500 to 1,017 s each on 16 vCPUs (AMD EPYC, Intel Xeon)."]}